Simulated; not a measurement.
{"formula": "Cu6Ag", "space_group": "I4/mmm", "property": "optical response and colour of a metal", "method": {"name": "r²SCAN", "program": "dft", "known_error": "In our tests on 21 metals, its reflectance near 633 nm missed the measured one by 4 percentage points in the median, but by 19 to 28 in copper, TiN and AuAl₂, and in an earlier test by 38 in VN."}, "notes": ["The spectrum is that of independent particles, without local fields or spin–orbit coupling. The free electrons' damping isn't calculated, but taken as 0.1 eV. The transitions between bands are smeared by 0.1 eV, and their lifetimes, which would smooth peaks and dips, are left out.", "A reflectance is a flat surface's at normal incidence, and the colour is that of its mirror reflection in daylight. They and ε are means over polarisations. The film is free-standing and has that mean ε, and the sunlight is AM1.5G. The sphere is far smaller than the wavelength, and a value for a range is a mean over photon energy.", "r²SCAN puts the filled d bands of Cu too high, so any transitions from them begin too low, in a true metal by some tenths of an eV.", "The lowest plasmon is taken as the first energy at which ε₁ rises through zero with an ε₂ under 2, or under 5 if that zero is sharp."], "values": {"unscreened_plasma_energy_of_free_electrons_eV": 8.75, "least_unscreened_plasma_energy_over_polarisations_eV": 8.49, "polarisation_of_plasmon_and_onset": "none, as they are those of the mean ε", "lowest_plasmon_eV": null, "interband_onset_eV": null, "reflectance_percent": {"450 nm": 59, "550 nm": 67, "633 nm": 73, "650 nm": 75}, "permittivity_at_633_nm": {"ε1": -11, "ε2": 7.5}, "interband_ε2": {"0.5 eV": 21, "0.75 eV": 5.0, "1 eV": 1.9, "1.25 eV": 0.95, "1.5 eV": 0.63, "2 eV": 6.8, "3 eV": 6.2, "5 eV": 6.5}, "plasmonic_quality_−ε1/ε2_at_633_nm": 1.4, "colour_CIELAB": {"L*": 86, "a*": 2, "b*": 7, "C*": 7}, "sunlight_absorbed_by_an_opaque_piece_percent": 19, "daylight_through_a_10_nm_film_percent": 41, "width_of_hyperbolic_range_eV": 0.0, "absorption_of_a_small_sphere_in_water_um2_per_um3": {"400 to 700 nm": 28, "700 to 1350 nm": 1.1}, "mean_interband_ε2_from_800_to_2500_nm": 4.0}, "structure": {"cell": {"a": 2.651, "c": 24.522}, "sites": [["Cu", "4e", 0, 0, 0.1488], ["Cu", "4e", 0, 0, 0.2837], ["Cu", "4e", 0, 0, 0.4186], ["Ag", "2a", 0, 0, 0]], "relaxed_in": "r²SCAN", "starting_structure": "a calculated one from the Open Quantum Materials Database"}, "ground_state": {"method": "r²SCAN", "program": "dft", "energy_above_hull_meV_per_atom": 54, "magnetic_order": "none"}, "notes_on_the_results": {"notes": ["The free electrons' plasma energy is 8.75 eV (8.9 across c and 8.5 along c). The mean ε₁ first rises through zero at 8.69 eV, but with an ε₂ of 2.3 that is too damped to count as a plasmon. With such a loss a zero counts only if its width is under a fifth of its energy, and this one's width is 7.96 eV. The mean ε has no plasmon up to 24 eV.", "Up to 8 eV, the mean ε₂ of the transitions between bands has local peaks of 7.4 at 2.3 eV and 6.6 at 4.9 eV. It is already over 1 at 0.3 eV, the lowest energy that is looked at, so no onset is given. But it falls under 1 higher up. Counting only energies below 5 eV, it stays there longest from 1.24 eV, and that stretch ends at 1.60 eV.", "At 633 nm, depending on the polarisation, it reflects 74% across c and 71% along c, a contrast of 3 points.", "Between 0.5 and 5 eV, a small sphere of it in water absorbs with its most prominent peak at 3.84 eV, where its cross-section for each volume is 73 μm² per μm³ and ε is −2.0 + 4.9i for the polarisation that absorbs most. The sphere's plasmon needs ε₁ near −3.5 and a small ε₂.", "From 4.30 eV to 4.56 eV, ε₁ is negative for one polarisation and positive for another. But to count as hyperbolic it has to be larger in size than ε₂ in both, and no such range is 0.05 eV wide. Within that stretch it comes nearest at 4.44 eV, where ε is 0.11 + 6.0i across c and −0.44 + 5.8i along c."]}, "run_times": {"this_property": ["r²SCAN single point with independent-particle optics (7 atoms, 676 k-points, 338-point k-mesh for the optics, 99 bands, k·p interpolation between the k-points): 77 s on 4 vCPUs (AMD EPYC)."]}}